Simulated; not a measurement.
{"formula": "SrGaTeO5", "space_group": "C2/c", "property": "surface energy and work function", "of": {"face": "(0 0 1)", "terminations": ["O, with Te at 0.57 Å beneath it as cut", "O, with SrGaO at 1.02 Å beneath it as cut"]}, "method": {"name": "r²SCAN on a slab", "program": "dft", "known_error": "In our r²SCAN tests, work functions were 0.2 eV too low on average and up to 0.7 (37 faces of 16 crystals), and five elements' mean surface energies within 21% of measurement; compounds' are untested."}, "notes": ["The surface stress is rough: in our test on one face of a metal, it went from 0.8 to 1.9 N/m with the mesh and the thickness.", "The cut parts a slightly buckled plane of atoms, and a face that ends in the whole plane can have very different values.", "The slab's two sides differ, so its energy and stress are their means, and any pair of numbers is in the order of the terminations.", "The slab is bare and stoichiometric. A learned potential (PET-OMat) chose its cut and starting positions, from which r²SCAN relaxed it, with its middle held. A reconstruction may have been missed, and no other thickness was tried.", "The values leave out spin–orbit coupling."], "caution": "Some of these results are doubtful; see the notes after them.", "structure": {"cell": {"a": 6.968, "b": 9.372, "c": 7.594, "beta": 114.24}, "sites": [["Sr", "4e", 0, 0.3333, 0.25], ["Ga", "4e", 0, 0.6873, 0.25], ["Te", "4a", 0, 0, 0], ["O", "4e", 0, 0.0645, 0.25], ["O", "8f", 0.1003, 0.204, 0.6021], ["O", "8f", 0.1925, 0.4405, 0.9185]], "relaxed_in": "r²SCAN", "starting_structure": "a calculated one from the Alexandria database", "slab": {"atoms": 32, "thickness_A": 13.8, "surface_cell": {"a": 5.84, "b": 5.84, "gamma": 106.7}}}, "values": {"mean_surface_energy_J_per_m2": 0.75, "work_function_eV": [3.85, 4.05], "mean_tensile_surface_stress_averaged_over_directions_N_per_m": 0.4, "outer_atoms_move_out_from_slab_middle_A": [{"O": -0.96}, {"O": -0.17}]}, "ground_state": {"method": "r²SCAN", "program": "dft", "energy_above_hull_meV_per_atom": 115, "magnetic_order": "none"}, "notes_on_the_results": {"notes": ["Relaxing forms new Ga–O bonds of 2.05 Å in place of severed ones.", "It moves O atoms by up to 1.3 Å, so the values are of a face that has rearranged, and may no longer end as it was cut.", "Relaxed in a learned potential, the crystal itself gains a little by distorting, which may have lowered this surface energy by up to 0.07 J/m².", "The cut breaks 9.2 Sr–O (2.55 to 2.75 Å), 6.1 Te–O (1.99 to 2.07 Å) and 3.1 Ga–O (1.86 Å) bonds per nm², besides 3.1 Sr–O (3.45 Å) contacts, for the two new faces together.", "Another cut of this face, which the learned potential puts about as low or lower, wasn't calculated to the end or failed a check.", "The remaining notes are on the crystal's structure and ground state.", "By the formula's charges, its Te has a partly filled s shell, so in the real crystal those ions may split into two valences and open a gap. In our tests BaBiO₃, SrBiO₃ and BiO₂ were metals with one Bi site, but had gaps in lower forms with two."]}, "run_times": {"this_property": ["The learned potential PET-OMat, first guess at the structure, which DFT may not use (16 atoms): 8 s on 4 vCPUs (AMD EPYC).", "The learned potential PET-OMat, screening and relaxations of candidate slabs, 4 runs (at most 112 atoms): from 2.0 min (1 face) to 10 min (13 faces) on 16 vCPUs, summing to 18 min.", "r²SCAN relaxation in a fixed cell, 4 runs (cell with vacuum): from 1.9 min (32 atoms, 35 k-points, 8 steps) to 3.7 min (64 atoms, 24 k-points, 9 steps) on 16 vCPUs (Intel Xeon), summing to 10 min.", "r²SCAN single point, 8 runs: from 51 s (16 atoms, 10×10×10 k-mesh) to 3.2 min (32 atoms, 80 k-points, cell with vacuum) on 16 vCPUs (Intel Xeon), summing to 15 min.", "r²SCAN single point with band energies, 2 runs (cell with vacuum): 2.8 min (64 atoms, 48 k-points, bands at 17 k-points) and 4.5 min (32 atoms, 80 k-points, bands at 29 k-points) on 16 vCPUs (Intel Xeon).", "Together these used 14 vCPU-hours.", "These runs were for 4 cuts of its faces together."]}}